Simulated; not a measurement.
{"series": "surface segregation, as the face changes (dopant: N; crystal: Ge; cover: Cl)", "what_changes": "the face", "about": "These values are gathered from the members' own records, and the series may have further members that aren't given here. A pair of members is compared in the methods that have both. The methods disagree on it if two put it in opposite orders, each by more than any stated margin, and it's otherwise too close to tell if one is within that margin. Signs are counted likewise. A percentage is null where the mean size is within the margin. Agreement between methods doesn't show that they're right.", "quantities": [{"quantity": "the segregation energy from a deep layer to the lowest site in the second outermost layer of the atoms that it replaces, with any cover left in place, in eV", "methods_and_checks": ["Plane-wave PAW DFT on slabs in the DFT code, with no zero-point terms. The structures were relaxed with r²SCAN+rVV10, and any other method is a single point on those. This sort of step missed our check against measurements. Against 6 measured segregation enthalpies on Si(001) and Ge(001), r²SCAN+rVV10 was off by 0.29 eV on average (53% of their mean size), and too low in 4. On the same structures the error was 0.30 eV (53%) in HSE06-D3(BJ), 0.26 eV (47%) in rev-vdW-DF2, 0.28 eV (51%) in RPBE. Of 9 differences over 0.3 eV between those cases, r²SCAN+rVV10 had the right sign in 8, and was off by 0.39 eV (72%) on average. The references are all one laboratory's, from growth that may not have reached equilibrium, and no compound was checked. RPBE has no dispersion term, so can put a state that dispersion binds, as it does a large adsorbed molecule, far too high. The methods' agreement is therefore also counted without it. "], "members": [{"member": "(001)-2×1, in a cell of four dimers", "note": "Its own record lists a doubt. On a finer k-mesh, r²SCAN+rVV10 gives -0.72 eV.", "r²SCAN+rVV10": -0.77, "HSE06-D3(BJ)": -0.93, "rev-vdW-DF2": -0.52, "RPBE": -0.55}, {"member": "(110)", "note": "Its own record lists a doubt. The program warned of one of its states in HSE06-D3(BJ).", "r²SCAN+rVV10": -0.78, "HSE06-D3(BJ)": -0.84, "rev-vdW-DF2": -0.68, "RPBE": -0.64}], "agreement": {"margin": 0.03, "all methods but RPBE": {"on_each_member's_sign": {"agree": 2, "disagree": 0}, "on_each_pair's_order": {"agree": 0, "disagree": 1}}, "all methods": {"on_each_member's_sign": {"agree": 2, "disagree": 0}, "on_each_pair's_order": {"agree": 0, "disagree": 1}}, "HSE06-D3(BJ) against r²SCAN+rVV10": {"on_each_member's_sign": {"agree": 2, "disagree": 0}, "on_each_pair's_order": {"agree": 0, "disagree": 0, "too_close_to_tell": 1}, "mean_difference": -0.11, "mean_absolute_difference_as_percent_of_the_mean_size": 14.2, "mean_absolute_difference_in_changes_between_members_as_percent_of_their_mean_size": null}, "rev-vdW-DF2 against r²SCAN+rVV10": {"on_each_member's_sign": {"agree": 2, "disagree": 0}, "on_each_pair's_order": {"agree": 0, "disagree": 0, "too_close_to_tell": 1}, "mean_difference": 0.175, "mean_absolute_difference_as_percent_of_the_mean_size": 22.6, "mean_absolute_difference_in_changes_between_members_as_percent_of_their_mean_size": null}, "RPBE against r²SCAN+rVV10": {"on_each_member's_sign": {"agree": 2, "disagree": 0}, "on_each_pair's_order": {"agree": 0, "disagree": 0, "too_close_to_tell": 1}, "mean_difference": 0.18, "mean_absolute_difference_as_percent_of_the_mean_size": 23.2, "mean_absolute_difference_in_changes_between_members_as_percent_of_their_mean_size": null}}}, {"quantity": "the segregation energy from a deep layer to a bare top site, whose covering atom goes to the gas as half a molecule, in eV", "methods_and_checks": ["Plane-wave PAW DFT on slabs in the DFT code, with no zero-point terms. The structures were relaxed with r²SCAN+rVV10, and any other method is a single point on those. This sort of step missed our check against measurements. Against 6 measured segregation enthalpies on Si(001) and Ge(001), r²SCAN+rVV10 was off by 0.29 eV on average (53% of their mean size), and too low in 4. On the same structures the error was 0.30 eV (53%) in HSE06-D3(BJ), 0.26 eV (47%) in rev-vdW-DF2, 0.28 eV (51%) in RPBE. Of 9 differences over 0.3 eV between those cases, r²SCAN+rVV10 had the right sign in 8, and was off by 0.39 eV (72%) on average. The references are all one laboratory's, from growth that may not have reached equilibrium, and no compound was checked. RPBE has no dispersion term, so can put a state that dispersion binds, as it does a large adsorbed molecule, far too high. The methods' agreement is therefore also counted without it. "], "members": [{"member": "(001)-2×1, in a cell of four dimers", "note": "Its own record lists a doubt. On a finer k-mesh, r²SCAN+rVV10 gives 0.24 eV.", "r²SCAN+rVV10": 0.2, "HSE06-D3(BJ)": 0.04, "rev-vdW-DF2": 0.33, "RPBE": -0.1}, {"member": "(110)", "note": "Its own record lists a doubt.", "r²SCAN+rVV10": -0.81, "HSE06-D3(BJ)": -1.08, "rev-vdW-DF2": -0.64, "RPBE": -1.43}], "agreement": {"margin": 0.03, "all methods but RPBE": {"on_each_member's_sign": {"agree": 2, "disagree": 0}, "on_each_pair's_order": {"agree": 1, "disagree": 0}}, "all methods": {"on_each_member's_sign": {"agree": 1, "disagree": 1}, "on_each_pair's_order": {"agree": 1, "disagree": 0}}, "HSE06-D3(BJ) against r²SCAN+rVV10": {"on_each_member's_sign": {"agree": 2, "disagree": 0}, "on_each_pair's_order": {"agree": 1, "disagree": 0}, "mean_difference": -0.215, "mean_absolute_difference_as_percent_of_the_mean_size": 42.6, "mean_absolute_difference_in_changes_between_members_as_percent_of_their_mean_size": 10.9}, "rev-vdW-DF2 against r²SCAN+rVV10": {"on_each_member's_sign": {"agree": 2, "disagree": 0}, "on_each_pair's_order": {"agree": 1, "disagree": 0}, "mean_difference": 0.15, "mean_absolute_difference_as_percent_of_the_mean_size": 29.7, "mean_absolute_difference_in_changes_between_members_as_percent_of_their_mean_size": 4.0}, "RPBE against r²SCAN+rVV10": {"on_each_member's_sign": {"agree": 1, "disagree": 1}, "on_each_pair's_order": {"agree": 1, "disagree": 0}, "mean_difference": -0.46, "mean_absolute_difference_as_percent_of_the_mean_size": 91.1, "mean_absolute_difference_in_changes_between_members_as_percent_of_their_mean_size": 31.7}}}]}